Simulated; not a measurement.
{"formula": "PTeSe3", "space_group": "P2_1/c", "property": "orbital make-up of the electronic states", "method": {"name": "r²SCAN+rVV10, with Löwdin's projections of the states", "program": "our DFT code", "known_error": "In our tests on 61 crystals, our DFT code and VASP agreed within 0.05 eV on a centre and 1 point on a share nine times in ten, but another choice of orbitals often changes a share by 10 to 60% of itself, and typically moves a centre by 0.1 eV, or by 0.3 for an early metal's d and 0.7 for a metal's p."}, "notes": ["Our DFT code projects the states on free atoms' orbitals, made orthogonal by Löwdin's method, and our own script averages over energy, so counts and shares are approximate.", "A shell's centre is the mean energy of the middle 80% of its filled states, over all its element's atoms, and its marks are the means around their 10% and 90% points. Its count includes its share of the bonds, so a formally empty shell has one too.", "Energies are from the valence-band top, and states are counted down to −17 eV. A shell may have gaps between its marks, so its centre is a mean and needn't be a level. Weight in a distant band can pull a mark far out, and the centre too.", "The shares of the highest filled and the lowest empty state are means over any states that are degenerate with them. Those within 0.3 eV can differ, since a flatter band nearby can outweigh that state.", "The rest of the states lies in shells that aren't named, such as most elements' outer s, or in no orbital, as between the atoms.", "These states are calculated without spin–orbit coupling, which would split Se 4p and Te 5p.", "The remaining notes are on the crystal's structure and ground state.", "Without spin–orbit coupling, a narrow gap in r²SCAN+rVV10 of a compound of Sb, Te, Hg or Tl can be too wide as well as too narrow."], "structure": {"cell": {"a": 6.456, "b": 10.351, "c": 10.313, "beta": 121.79}, "sites": [["P", "4e", 0.0492, 0.081, 0.4502], ["Te", "4e", 0.2083, 0.1362, 0.1725], ["Se", "4e", 0.0915, 0.5013, 0.2862], ["Se", "4e", 0.1682, 0.7507, 0.0547], ["Se", "4e", 0.429, 0.1235, 0.5968]], "relaxed_in": "r²SCAN+rVV10", "starting_structure": "a calculated one from the Alexandria database"}, "values": {"filled_shells": {"P 3p": {"electrons_per_atom": 3.0, "centre_eV": null, "lower_mark_eV": null, "upper_mark_eV": -3.0}, "Te 5s": {"electrons_per_atom": 1.9, "centre_eV": -10.96, "lower_mark_eV": -14.2, "upper_mark_eV": -5.9}, "Te 5p": {"electrons_per_atom": 3.8, "centre_eV": -2.84, "lower_mark_eV": -7.2, "upper_mark_eV": -0.3}, "Se 4p": {"electrons_per_atom": 4.3, "centre_eV": -3.0, "lower_mark_eV": -6.9, "upper_mark_eV": -0.9}}, "shares_within_0.3_eV_of_the_valence_band_top_percent": {"Te 5p": 54, "Se 4p": 40, "P 3p": 2, "the rest": 3}, "shares_within_0.3_eV_of_the_conduction_band_bottom_percent": {"Te 5p": 44, "Se 4p": 39, "P 3p": 5, "Te 5s": 2, "the rest": 10}, "shares_of_the_highest_filled_state_percent": {"Te 5p": 65, "Se 4p": 30, "P 3p": 3, "the rest": 2}, "shares_of_the_lowest_empty_state_percent": {"Te 5p": 48, "Se 4p": 40, "P 3p": 2, "Te 5s": 1, "the rest": 9}}, "ground_state": {"method": "r²SCAN+rVV10", "program": "our DFT code", "energy_above_hull_meV_per_atom": 65, "magnetic_order": "none"}, "notes_on_the_results": {"notes": ["Part of P 3p lies far down, among the s bands, which pull its lower mark down to −13.9 eV, and can pull its centre too, which comes out at −6.87 eV, so neither is given as a value."]}, "run_times": {"this_property": ["Our DFT code, r²SCAN+rVV10 single point with density of states (20 atoms, 60 k-points, 378-point k-mesh for the density of states): 81 s on 16 vCPUs (AMD EPYC)."]}}